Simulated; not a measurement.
{"material": "amorphous Ta₉₄Al₆ oxide", "nominal_atomic_percent": {"Al": 1.74, "O": 70.93, "Ta": 27.33}, "how_its_cells_were_made": "The learned potential PET-MAD-S 1.6 cooled 6 melts of about 102 atoms (starting temperature 4100 to 4500 K) at 90 to 98 K/ps, with its pressure corrected to DFT's, to 45% of their starting temperature, and then to 300 K in a few ps. VASP, in r²SCAN+rVV10 without spin, then relaxed each glass's atoms and volume at 0 K. Springs kept the hot anions from pairing. So fast a quench leaves more disorder than a real glass has, and the composition may really crystallise or unmix.", "cell": "Number 1 of 6. One cell's values scatter about the glass's.", "atoms_in_the_cell": {"Al": 2, "O": 73, "Ta": 28}, "structure": {"method": "A learned potential's quench, last relaxed in r²SCAN+rVV10 by our DFT code.", "cubic_cell_side_angstrom": 11.241, "positions_angstrom": {"Al": [[0.26, 1.75, 5.91], [1.38, 6.39, 5.9]], "O": [[9.45, 6.15, 8.33], [8.02, 4.31, 6.87], [8.75, 6.94, 0.26], [4.37, 2.27, 4.47], [9.96, 2.54, 5.72], [4.18, 9.66, 1.78], [2.99, 7.78, 3.25], [6.39, 2.2, 6.84], [1.58, 8.05, 6.34], [6.34, 2.61, 10.62], [7.47, 10.69, 8.94], [2.76, 7.55, 0.27], [10.61, 2.86, 3.01], [2.19, 1.48, 9.56], [3.37, 0.29, 3.28], [5.36, 5.35, 0.37], [1.45, 5.55, 1.87], [8.35, 6.99, 5.46], [0.6, 6.31, 4.29], [0.08, 11.17, 5.91], [4.27, 5.34, 2.8], [6.41, 0.01, 2.61], [7.61, 5.15, 2.04], [10.47, 8.42, 5.6], [5.61, 5.13, 8.45], [6.61, 9.12, 6.86], [8.06, 9.69, 1.72], [6.49, 6.44, 6.66], [0.3, 5.61, 6.96], [1.04, 2.5, 7.23], [9.39, 9.58, 10.62], [2.9, 5.73, 5.26], [2.36, 3.34, 2.78], [10.19, 9.99, 8.16], [7.99, 0.73, 5.28], [8.41, 0.84, 11.04], [4.5, 9.48, 8.43], [1.52, 9.73, 3.79], [3.36, 6.91, 7.92], [0.7, 7.36, 9.42], [7.21, 7.56, 8.93], [10.98, 0.63, 10.23], [7.59, 4.88, 9.95], [9.63, 7.8, 2.82], [0.81, 2.82, 0.39], [6.16, 7.75, 1.7], [5.5, 4.51, 5.61], [8.39, 3.26, 0.85], [1.14, 1.57, 4.41], [6.04, 9.04, 10.75], [1.48, 4.45, 9.06], [7.78, 9.37, 4.43], [3.56, 4.13, 7.1], [10.17, 4.85, 1.7], [5.46, 2.51, 1.9], [4.56, 7.64, 5.91], [7.56, 3.42, 4.32], [5.86, 0.16, 0.23], [0.07, 8.47, 0.95], [3.48, 9.97, 5.63], [6.38, 6.41, 4.05], [1.97, 10.27, 10.87], [5.34, 9.11, 4.04], [10.35, 4.8, 10.26], [8.99, 1.41, 8.09], [9.95, 10.89, 3.45], [1.78, 9.83, 7.93], [3.05, 1.45, 0.92], [3.68, 1.7, 7.33], [8.21, 1.65, 2.58], [3.83, 3.55, 9.78], [9.23, 5.15, 4.17], [0.71, 0.41, 1.72]], "Ta": [[5.94, 6.02, 2.11], [6.94, 1.53, 0.89], [0.17, 9.59, 6.87], [1.44, 8.45, 10.88], [8.95, 5.01, 0.18], [0.56, 0.05, 3.51], [2.47, 2.87, 8.36], [5.95, 9.73, 1.28], [8.06, 11.04, 3.64], [2.61, 6.03, 3.3], [4.74, 2.74, 6.18], [7.43, 5.15, 5.18], [3.53, 9.67, 3.67], [6.51, 8.18, 5.3], [5.47, 4.18, 10.16], [8.84, 3.52, 2.81], [0.68, 3.77, 1.9], [7.64, 5.88, 8.28], [0.12, 5.69, 8.81], [6.34, 9.28, 8.88], [10.01, 7.03, 4.4], [9.31, 0.03, 9.6], [9.38, 8.56, 0.94], [3.26, 8.85, 7.12], [4.5, 5.88, 6.83], [3.78, 2.02, 2.57], [8.34, 2.16, 6.54], [1.47, 0.84, 11.16]]}}, "density": {"method": "The volume that VASP's r²SCAN+rVV10 gave after the learned potential's quench.", "known_error": "It was 4% from the measured density (root mean square) in 45 oxide glasses and dense films.", "g_per_cm3": 7.35}, "thermal_conductivity": {"method": "Calculated by the harmonic theory of Allen and Feldman, in r²SCAN+rVV10 without spin, by our plane-wave PAW DFT code. That relaxed the cell's atoms again at its volume, to 0.003 eV/Å, and found its force constants by perturbation theory, at 500 eV and Γ. They were interpolated to 4×4×4 wavevectors, with the long-ranged forces of the Born charges. A mode's diffusivity sums its couplings to the others by the heat flux, and we gave that sum's delta function a Gaussian's standard deviation of 1 meV, which is four spacings of the lower half of the modes. The modes have Bose–Einstein statistics, and the structure is frozen at every temperature. Anharmonicity, the long free paths of sound waves, any electrons' heat and a film's interfaces are left out.", "known_error": "It usually reads low, and it failed its check on films. For about 55 bulk oxide glasses at room temperature, it gave a median 0.8 of the measured value, and 0.65 to 1.1 for eight in ten. About a quarter of those were measured as diffusivities, which we multiplied by our own heat capacities. For 19 oxide and nitride films the median was 0.8 too, but that range was 0.5 to 1.6, and it predicted the changes between one laboratory's films no better than assuming none. In–Zn and In–Ga–Zn oxides read 0.45 to 0.75, and no oxide of Hf or Zr could be checked. Other temperatures are nearly unchecked, and the cold values can be much lower still, as Si₃N₄'s was at 100 K.", "at_300_k_w_per_m_k": 0.691, "along_x_y_and_z_at_300_k_w_per_m_k": [0.7, 0.648, 0.725], "by_temperature_w_per_m_k": {"100 K": 0.375, "150 K": 0.498, "200 K": 0.583, "250 K": 0.645, "300 K": 0.691, "400 K": 0.753, "500 K": 0.79, "600 K": 0.813}}, "dielectric_response": {"method": "Perturbation theory in r²SCAN+rVV10 by our DFT code, on a shifted 2×2×2 mesh, with the ions' part from the harmonic modes at Γ. One soft mode can dominate that part in a cell.", "known_error": "These weren't themselves checked against measurements. In 356 oxide cells both constants were a median 2% above those of a method in VASP, whose static constant erred by about 25% against measured oxides. That one was 1.6 to 1.8 times too high for five of nine films with much La or Zr, and only 0.4 to 0.6 of the four highest measured constants, those of Nb₂O₅, SrTa₂O₆, LaLuO₃ and a bismuth borate.", "electronic_dielectric_constant": 4.24, "static_dielectric_constant": 18.0, "mean_born_charges_e": {"Al": 3.09, "O": -2.47, "Ta": 6.21}}, "run_times": ["r²SCAN+rVV10 relaxation, perturbation theory with a field and Allen–Feldman sums in our DFT code (103 atoms): 650 s on 16 vCPUs (AMD EPYC)."]}